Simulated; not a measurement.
{"formula": "TlMnUS3", "space_group": "Cmcm", "property": "electric field gradients and quadrupole couplings", "method": {"name": "r²SCAN", "program": "dft", "known_error": "In our tests on 74 crystals, none a known magnet or with a U, 83 quadrupole couplings lay typically 10% from the measured ones, but small ones can be far off, and in four salts with nearly degenerate d orbitals Fe's Mössbauer splittings were mostly 1.6 to 3 times too large."}, "notes": ["The gradients are for atoms at rest. Vzz is the tensor's principal value of largest size. A coupling is the size of eQVzz/h, for the isotope's tabulated quadrupole moment Q (Stone, IAEA, INDC(NDS)-0833, 2021). A site's number counts its element's sites in the structure's order.", "Spin–orbit coupling is left out, which can move the gradients at and beside Tl and U. In our tests it moved some heavy elements' by next to nothing, and Bi's in Bi₂Se₃ by over half.", "We haven't compared a gradient at Tl with measurement, so the known error doesn't cover it.", "The gradients are those of the magnetic state, whose order, uneven filling of the orbitals or slight distortion can give a site a gradient or an asymmetry that the structure's symmetry forbids. Where it makes a site's atoms differ, the largest is given. An NQR line leaves out the hyperfine field of that order, which would split it.", "The remaining notes are on the crystal's structure and ground state.", "A partly filled 5f shell has several states in r²SCAN, and a calculation can end in one that is up to 0.1 eV per atom above the lowest, with another gap and another ranking of the magnetic orders.", "The ground state's moments on uranium are the spins alone, without the orbital moments that spin–orbit coupling brings. The real moments on uranium, and their order, may be quite different, or they may vanish.", "r²SCAN puts the filled 5f levels of uranium too high and the empty ones too low, which can close a gap.", "Without a U, r²SCAN can turn an insulating sulfide or selenide with moments into a metal, as r²SCAN did GaV₄S₈ in our tests, though most such metals had no gap in HSE06 either.", "r²SCAN can give a metal moments that are too large, or that the real one lacks, and can choose the wrong order."], "caution": "Some of these results are doubtful; see the notes after them.", "structure": {"cell": {"a": 4.061, "b": 14.008, "c": 10.784}, "sites": [["Tl", "4c", 0, 0.2566, 0.25], ["Mn", "4c", 0, 0.5414, 0.25], ["U", "4a", 0, 0, 0], ["S", "4c", 0, 0.9443, 0.25], ["S", "8f", 0, 0.3729, 0.5621]], "relaxed_in": "r²SCAN", "starting_structure": "a calculated one from the Alexandria database"}, "values": {"sites": {"Tl": {"Vzz_1e21_V_per_m2": 4.52, "asymmetry": 0.58}, "Mn": {"Vzz_1e21_V_per_m2": -4.69, "asymmetry": 0.41, "Vzz_axis": "along c", "isotope": "55Mn", "quadrupole_coupling_size_MHz": 37.4, "highest_NQR_line_MHz": 10.9}, "U": {"Vzz_1e21_V_per_m2": null}, "S1": {"Vzz_1e21_V_per_m2": -3.22, "asymmetry": 1.0, "isotope": "33S", "quadrupole_coupling_size_MHz": 5.4, "highest_NQR_line_MHz": 3.11}, "S2": {"Vzz_1e21_V_per_m2": 2.69, "asymmetry": 0.21, "isotope": "33S", "quadrupole_coupling_size_MHz": 4.51, "highest_NQR_line_MHz": 2.27}}}, "ground_state": {"method": "r²SCAN", "program": "dft", "energy_above_hull_meV_per_atom": 47, "magnetic_order": "antiferromagnetic", "kind_of_order_is_decided_in_this_method": false}, "notes_on_the_results": {"notes": ["In 10²¹ V/m², Vzz comes out as +14.6 (asymmetry 0.38) at U. That isn't given as a value, since the f shell may be partly filled, and this calculation can't be relied on for which of its orbitals are filled.", "By Löwdin's projections, Mn's d orbitals hold 5.49 electrons, and dxy + dx²−y² − (dxz + dyz)/2 − dz² is −0.09, with z along the axis of Vzz. These counts move charge from anions to cations, so they compare only between sites with like neighbours, and to about 0.03 electron. A positive imbalance makes Vzz more positive, but uneven p orbitals, which aren't counted, often outweigh it.", "At Tl, S1 and S2, a coarser mesh of k-points may change the gradient by up to a quarter, or by 0.04 × 10²¹ V/m² where it is small.", "Where the asymmetry is near 1, Vzz's sign and axis say little.", "The remaining notes are on the crystal's structure and ground state.", "The magnetic order is undecided, since the lowest states are too close to rank with confidence."]}, "run_times": {"this_property": ["r²SCAN single point with electric field gradients, 2 runs (24 atoms, spin-polarised): 93 s (144 k-points) and 3.7 min (320 k-points) on 16 vCPUs (Intel Xeon).", "r²SCAN single point (24 atoms, 144 k-points, spin-polarised): 2.6 min on 16 vCPUs (Intel Xeon).", "Together these used 2.1 vCPU-hours."]}}